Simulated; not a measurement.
{"material": "Pd(111) on BeAl₂O₄(100) (olivine structure)", "family": "metal films on oxides and halides", "design": {"metal": "Pd(111)", "substrate": "BeAl2O4(100)"}, "interface": "Pd(111) on BeAl₂O₄(100) (olivine structure)", "metal_structure": "fcc", "model": "A clean film on a clean face, at 0 K. It is strained to a common cell with at least six of its atoms to a layer, and never to a smaller one or a multiple of that, even where the two lattices match, so it usually meets the face at many different sites. The work of adhesion is the work to part them, or twice the metal's surface energy if that is less. The contact angle follows from it by the Young–Dupré equation.", "method": "r²SCAN+rVV10 with PAW at 450 eV, in the DFT code. The learned potential PET-MAD searched for the face's reconstruction and the film's placing, and DFT relaxed the lowest that it found, with the ceramic's lower half held and the film's outer layers rigid. There is no dipole correction. Each material's crystal and surface energy, and an insulator's band edges, were calculated once beforehand, and aren't among this design's timed runs.", "check_against_measurements": {"summary": "The work of adhesion was compared with published wetting, mostly read at second hand (Harding 1970, Ogino 1973, Li 1992, Gladkikh 2015, and others). Nearly all is of liquid drops, whose works were divided by 0.78, the median ratio of the liquids' measured tensions to the calculated surface energies. On 46 pairs, changes were 0.73 J/m² off, against 0.84 for predicting none, but changes of substrate alone were no better than predicting none, and Fe, Co and Ni on silica came out about 1 J/m² too low. So the least change is supported only for a change of metal. A single contact angle, fitted to all pairs, does better, at 0.60. Pairs that reacted in the laboratory were left out, though some are allowed here, such as Ti on MgO. The angle was not scored, and the height and the barrier are unchecked. Three pairs that were found later, on Y₂O₃ and BaTiO₃, were missed by 0.4 to 0.6 J/m², and leave those figures nearly as they are. Only 16 of the listed crystals were compared, so the rest are unchecked, as are films of Sb, Bi and compounds.", "properties": {"work of adhesion": {"bar": "missed, with an error in a change of 0.73 J/m² where at most 0.45 was allowed, and 73% of signs right where 80% were needed", "least_change_taken_as_resolved": "0.8 J/m²"}}, "failed": {"a work of adhesion's change between two substrates": "an error in a change of 0.68 J/m², against a bar of 0.45 and 0.60 for predicting no change"}}, "work_of_adhesion_J_per_m2": 1.6, "work_to_part_J_per_m2": 1.6, "work_to_part_before_sides_relax_J_per_m2": 2.07, "work_to_part_by_PET_MAD_J_per_m2": 1.2, "given_back_as_sides_relax_J_per_m2": {"film": 0.1, "ceramic": 0.37}, "contact_angle_degrees": 99, "metal_surface_energy_J_per_m2": 1.89, "ceramic_surface_energy_mean_of_both_faces_J_per_m2": 2.44, "first_layer_above_highest_ceramic_atom_angstrom": 1.97, "first_layer_to_nearest_ceramic_atom": {"Pd–Al": {"least_angstrom": 2.34, "mean_angstrom": 2.81, "film_atoms": 11, "film_atoms_near_the_least": 7, "near_means_within_angstrom": 0.35}, "Pd–O": {"least_angstrom": 2.28, "mean_angstrom": 2.71, "film_atoms": 11, "film_atoms_near_the_least": 6, "near_means_within_angstrom": 0.35}, "Pd–Be": {"least_angstrom": 2.95, "mean_angstrom": 3.51, "film_atoms": 11, "film_atoms_near_the_least": 3, "near_means_within_angstrom": 0.35}}, "in_the_top_angstrom_of_a_cell_of_the_bare_face": "4 O, 1 Al and 1 Be", "area_angstrom2": 72.4, "film_principal_strains": [0.0582, -0.0519], "angle_as_laid_between_film_shortest_in_plane_bond_and_face_shortest_repeat_degrees": 10.0, "k_mesh": [4, 3, 1], "electron_barrier_with_HSE06_edges_eV": 5.83, "ceramic_HSE06_gap_on_its_mesh_eV": 8.39, "barrier_range_over_the_middle_atoms_eV": 0.56, "barrier_definition": "The bulk's HSE06 conduction edge, lined up on the electrostatic potential at the slab's middle atoms, less the slab's r²SCAN+rVV10 Fermi level. The range is the span of those atoms' line-ups. That span is between single sites of a thin, relaxed slab, and isn't the mean's error. In 173 test designs the innermost atoms alone moved the mean by at most about 0.25 eV.", "bulk_HSE06_and_r2SCAN_edges_seconds_on_16_CPUs": 66, "crystals": ["BeAl₂O₄ is indexed in Pnma, with a = 9.386 Å, b = 5.464 Å, c = 4.415 Å, as DFT relaxed it. It started from the Crystallography Open Database's entry 9005861, which PET-MAD relaxed first."], "structure_relaxed_by_PET_MAD": {"cell_angstrom": [[-5.464, 4.415, 0.0], [-5.464, -8.831, 0.0], [0.0, 0.0, 27.919]], "elements": ["Al", "Al", "Al", "O", "O", "O", "O", "O", "O", "Be", "Be", "Be", "O", "O", "O", "O", "O", "O", "Al", "Al", "Al", "Al", "Al", "Al", "O", "O", "O", "O", "O", "O", "Be", "Be", "Be", "O", "O", "O", "O", "O", "O", "Al", "Al", "Al", "Al", "Al", "Al", "O", "O", "O", "O", "O", "O", "Be", "Be", "Be", "O", "O", "O", "O", "O", "O", "Al", "Al", "Al", "Al", "Al", "Al", "O", "O", "O", "O", "O", "O", "Be", "Be", "Be", "O", "O", "O", "O", "O", "O", "Al", "Al", "Al", "Pd", "Pd", "Pd", "Pd", "Pd", "Pd", "Pd", "Pd", "Pd", "Pd", "Pd", "Pd", "Pd", "Pd", "Pd", "Pd", "Pd", "Pd", "Pd", "Pd", "Pd", "Pd", "Pd", "Pd", "Pd", "Pd", "Pd", "Pd", "Pd", "Pd", "Pd", "Pd", "Pd", "Pd", "Pd", "Pd", "Pd", "Pd", "Pd", "Pd", "Pd", "Pd", "Pd", "Pd"], "positions_angstrom": [[-4.1, -4.686, 5.519], [-9.564, -4.686, 5.519], [-4.1, -0.27, 5.519], [-5.548, -1.085, 5.5], [-5.548, -5.501, 5.5], [-5.548, 3.33, 5.5], [-8.115, -1.085, 5.5], [-8.115, -5.5, 5.5], [-2.651, -1.085, 5.5], [-6.831, -0.331, 6.069], [-6.831, -4.747, 6.069], [-1.367, -0.331, 6.069], [-6.831, -3.246, 6.333], [-6.831, -7.661, 6.333], [-6.831, 1.17, 6.333], [-9.563, -3.266, 6.449], [-4.099, 1.15, 6.449], [-4.099, -3.266, 6.449], [-5.534, -2.237, 7.04], [-5.534, -6.652, 7.04], [-5.534, 2.179, 7.04], [-8.128, -2.237, 7.04], [-8.128, -6.652, 7.04], [-2.664, -2.237, 7.04], [-6.831, -1.093, 7.7], [-6.831, -5.509, 7.7], [-1.367, -1.093, 7.7], [-4.099, -5.653, 7.851], [-4.099, 3.178, 7.851], [-4.099, -1.238, 7.851], [-9.563, -4.114, 8.078], [-4.099, 0.302, 8.078], [-4.099, -4.114, 8.078], [-5.369, -7.742, 8.639], [-5.369, 1.089, 8.639], [-5.369, -3.327, 8.639], [-8.293, -3.327, 8.64], [-2.829, 1.089, 8.64], [-2.829, -3.327, 8.64], [-6.83, -4.392, 9.202], [-1.366, 0.024, 9.202], [-6.83, 0.024, 9.202], [-4.101, -6.596, 9.663], [-4.093, 2.238, 9.662], [-4.098, -2.178, 9.662], [-5.551, -1.119, 10.208], [-5.558, -5.537, 10.205], [-5.548, 3.29, 10.207], [-8.106, -1.119, 10.202], [-8.106, -5.538, 10.207], [-2.642, -1.126, 10.206], [-6.829, -1.904, 10.831], [-6.832, -6.328, 10.83], [-1.361, -1.907, 10.824], [-6.835, -3.458, 10.944], [-1.36, 0.944, 10.931], [-6.827, 0.956, 10.951], [-9.553, -3.278, 11.158], [-4.09, 1.135, 11.163], [-4.11, -3.271, 11.165], [-5.436, -4.422, 11.795], [-10.88, -4.426, 11.797], [-5.408, -0.011, 11.791], [-8.235, -4.419, 11.799], [-2.763, -0.017, 11.797], [-2.787, -4.43, 11.779], [-6.828, -1.06, 12.369], [-6.836, -5.493, 12.381], [-1.363, -1.101, 12.374], [-4.114, -5.401, 12.528], [-9.548, -5.402, 12.553], [-4.094, -1.0, 12.557], [-9.578, -2.498, 12.718], [-4.062, 1.91, 12.715], [-4.113, -2.52, 12.73], [-5.409, -7.676, 13.309], [-5.371, 1.185, 13.345], [-5.446, -3.238, 13.33], [-8.259, -3.182, 13.347], [-2.747, 1.15, 13.306], [-2.809, -3.286, 13.337], [-6.829, -2.232, 13.652], [-6.815, -6.71, 13.636], [-6.839, 2.079, 13.595], [-10.522, -4.66, 15.566], [-13.49, -1.098, 15.667], [-10.949, -1.868, 15.712], [-12.482, -6.622, 15.932], [-10.097, -7.541, 15.565], [-13.064, -3.899, 15.659], [-14.316, -8.669, 15.5], [-11.954, -9.593, 15.693], [-14.946, -5.882, 15.668], [-13.934, -11.598, 15.613], [-16.814, -8.004, 15.639], [-11.371, -3.337, 17.922], [-8.883, -4.119, 17.934], [-11.853, -0.529, 17.92], [-13.36, -5.292, 18.007], [-10.829, -6.097, 17.93], [-13.855, -2.524, 17.917], [-15.303, -7.347, 17.913], [-12.852, -8.206, 17.989], [-15.832, -4.517, 17.918], [-14.797, -10.133, 17.849], [-12.34, -11.01, 17.923], [-12.283, -2.017, 20.172], [-9.799, -2.819, 20.172], [-7.316, -3.622, 20.172], [-14.27, -4.024, 20.172], [-11.786, -4.826, 20.172], [-9.302, -5.629, 20.172], [-16.257, -6.031, 20.172], [-13.773, -6.834, 20.172], [-11.289, -7.636, 20.172], [-15.76, -8.84, 20.172], [-13.276, -9.643, 20.172], [-10.296, -4.425, 22.419], [-13.276, -0.812, 22.419], [-10.793, -1.615, 22.419], [-12.283, -6.432, 22.419], [-9.799, -7.235, 22.419], [-12.78, -3.622, 22.419], [-14.27, -8.439, 22.419], [-11.786, -9.242, 22.419], [-14.766, -5.629, 22.419], [-13.773, -11.249, 22.419], [-16.753, -7.636, 22.419]]}, "structure_relaxed_by_DFT": {"cell_angstrom": [[-5.464, 4.415, 0.0], [-5.464, -8.831, 0.0], [0.0, 0.0, 27.919]], "elements": ["Al", "Al", "Al", "O", "O", "O", "O", "O", "O", "Be", "Be", "Be", "O", "O", "O", "O", "O", "O", "Al", "Al", "Al", "Al", "Al", "Al", "O", "O", "O", "O", "O", "O", "Be", "Be", "Be", "O", "O", "O", "O", "O", "O", "Al", "Al", "Al", "Al", "Al", "Al", "O", "O", "O", "O", "O", "O", "Be", "Be", "Be", "O", "O", "O", "O", "O", "O", "Al", "Al", "Al", "Al", "Al", "Al", "O", "O", "O", "O", "O", "O", "Be", "Be", "Be", "O", "O", "O", "O", "O", "O", "Al", "Al", "Al", "Pd", "Pd", "Pd", "Pd", "Pd", "Pd", "Pd", "Pd", "Pd", "Pd", "Pd", "Pd", "Pd", "Pd", "Pd", "Pd", "Pd", "Pd", "Pd", "Pd", "Pd", "Pd", "Pd", "Pd", "Pd", "Pd", "Pd", "Pd", "Pd", "Pd", "Pd", "Pd", "Pd", "Pd", "Pd", "Pd", "Pd", "Pd", "Pd", "Pd", "Pd", "Pd", "Pd", "Pd"], "positions_angstrom": [[-4.1, -4.686, 5.519], [-9.564, -4.686, 5.519], [-4.1, -0.27, 5.519], [-5.548, -1.085, 5.5], [-5.548, -5.501, 5.5], [-5.548, 3.33, 5.5], [-8.115, -1.085, 5.5], [-8.115, -5.5, 5.5], [-2.651, -1.085, 5.5], [-6.831, -0.331, 6.069], [-6.831, -4.747, 6.069], [-1.367, -0.331, 6.069], [-6.831, -3.246, 6.333], [-6.831, -7.661, 6.333], [-6.831, 1.17, 6.333], [-9.563, -3.266, 6.449], [-4.099, 1.15, 6.449], [-4.099, -3.266, 6.449], [-5.534, -2.237, 7.04], [-5.534, -6.652, 7.04], [-5.534, 2.179, 7.04], [-8.128, -2.237, 7.04], [-8.128, -6.652, 7.04], [-2.664, -2.237, 7.04], [-6.831, -1.093, 7.7], [-6.831, -5.509, 7.7], [-1.367, -1.093, 7.7], [-4.099, -5.653, 7.851], [-4.099, 3.178, 7.851], [-4.099, -1.238, 7.851], [-9.563, -4.114, 8.078], [-4.099, 0.302, 8.078], [-4.099, -4.114, 8.078], [-5.369, -7.742, 8.639], [-5.369, 1.089, 8.639], [-5.369, -3.327, 8.639], [-8.293, -3.327, 8.64], [-2.829, 1.089, 8.64], [-2.829, -3.327, 8.64], [-6.83, -4.392, 9.202], [-1.366, 0.024, 9.202], [-6.83, 0.024, 9.202], [-4.102, -6.598, 9.641], [-4.093, 2.236, 9.641], [-4.098, -2.18, 9.639], [-5.548, -1.124, 10.207], [-5.557, -5.542, 10.21], [-5.546, 3.286, 10.212], [-8.108, -1.125, 10.203], [-8.108, -5.542, 10.214], [-2.643, -1.13, 10.211], [-6.828, -1.912, 10.816], [-6.833, -6.335, 10.82], [-1.361, -1.914, 10.811], [-6.835, -3.463, 10.946], [-1.361, 0.941, 10.936], [-6.828, 0.952, 10.947], [-9.555, -3.282, 11.158], [-4.086, 1.13, 11.159], [-4.111, -3.277, 11.16], [-5.436, -4.433, 11.786], [-10.882, -4.436, 11.787], [-5.407, -0.02, 11.777], [-8.235, -4.425, 11.792], [-2.762, -0.028, 11.791], [-2.787, -4.44, 11.765], [-6.826, -1.066, 12.351], [-6.836, -5.497, 12.378], [-1.362, -1.105, 12.371], [-4.113, -5.408, 12.526], [-9.548, -5.408, 12.552], [-4.093, -1.009, 12.553], [-9.579, -2.507, 12.695], [-4.066, 1.901, 12.69], [-4.11, -2.53, 12.702], [-5.413, -7.681, 13.298], [-5.375, 1.174, 13.31], [-5.444, -3.243, 13.315], [-8.253, -3.185, 13.324], [-2.75, 1.142, 13.295], [-2.805, -3.296, 13.31], [-6.825, -2.229, 13.63], [-6.821, -6.711, 13.629], [-6.837, 2.066, 13.578], [-10.515, -4.688, 15.473], [-13.481, -1.121, 15.641], [-10.927, -1.867, 15.678], [-12.477, -6.601, 15.902], [-10.115, -7.567, 15.51], [-13.062, -3.896, 15.605], [-14.316, -8.661, 15.43], [-11.969, -9.624, 15.666], [-14.952, -5.882, 15.595], [-13.943, -11.646, 15.562], [-16.818, -8.021, 15.582], [-11.382, -3.333, 17.849], [-8.892, -4.105, 17.868], [-11.858, -0.509, 17.863], [-13.377, -5.269, 17.939], [-10.825, -6.071, 17.863], [-13.864, -2.524, 17.856], [-15.313, -7.327, 17.843], [-12.869, -8.198, 17.913], [-15.848, -4.493, 17.856], [-14.803, -10.116, 17.779], [-12.355, -11.013, 17.861], [-12.288, -1.972, 20.088], [-9.805, -2.775, 20.088], [-7.321, -3.578, 20.088], [-14.275, -3.979, 20.088], [-11.792, -4.782, 20.088], [-9.308, -5.585, 20.088], [-16.262, -5.986, 20.088], [-13.778, -6.789, 20.088], [-11.295, -7.592, 20.088], [-15.765, -8.796, 20.088], [-13.282, -9.599, 20.088], [-10.301, -4.381, 22.334], [-13.282, -0.768, 22.334], [-10.798, -1.571, 22.334], [-12.288, -6.388, 22.334], [-9.805, -7.19, 22.334], [-12.785, -3.578, 22.334], [-14.275, -8.395, 22.334], [-11.792, -9.198, 22.334], [-14.772, -5.585, 22.334], [-13.778, -11.205, 22.334], [-16.759, -7.592, 22.334]]}, "notes_on_the_results": {"warnings": ["The ceramic's top, from which the height is taken, is at its highest Al, and 0.29 Å above the bare face's. Of the atoms in its outer 1 Å, 3 of 3 Al have risen by 0.26 to 0.31 Å. The rest have kept their heights within 0.1 Å."]}, "run_times": ["search of a film's placings with PET-MAD (128 atoms): 114 s on 16 vCPUs (AMD EPYC).", "r²SCAN+rVV10 relaxation of a slab, 5 runs (44 to 128 atoms): 63 to 356 s each on 16 vCPUs (AMD EPYC).", "r²SCAN+rVV10 levels of a slab (128 atoms): 84 s on 16 vCPUs (AMD EPYC)."]}